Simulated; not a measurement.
{"material": "amorphous Ta₀.₈Ti₀.₂O₂.₀₆N₀.₂₃ on 4H-SiC", "family": "amorphous insulators on GaN and silicon carbide", "design": {"channel": "4H-SiC", "host": "Ta", "guest": "Ti", "share": 0.2, "nitrogen": 0.1}, "what": "one cell of amorphous Ta₀.₈Ti₀.₂O₂.₀₆N₀.₂₃", "formula": "Ta24Ti6N6O63", "method": "Quenched from the melt with the learned potential PET-MAD, which also gave the vibrations, and relaxed with its cell in r²SCAN (our DFT code). The gap with vibrations is from one snapshot, so its difference from the gap at rest is noisy. A gap is at Γ. It passes over one filled level for every 20 anions, and up to as many empty ones that are spread over fewer than ten atoms. The optical permittivity is from r²SCAN in VASP.", "check_against_measurements": {"summary": "Barriers for holes were compared with 18 photoemission values from three groups, mostly of simple oxides on GaN. A change of insulator within one group's values was 0.63 eV off, against 1.03 eV for predicting no change, but among the metal oxides alone it was hardly better than predicting no change. Barriers for electrons failed the same check (1.6 eV off, no better than no change), and oxynitrides, the interface's own dipole and the other properties are unchecked.", "properties": {"barrier for holes": {"bar": "missed, with an error in a change of 0.63 eV, where 0.5 was allowed and predicting no change gives 1.03", "least_change_taken_as_resolved": "0.65 eV"}}, "failed": {"barrier for electrons": "an error in a change of 1.63 eV, against a bar of 0.50 and 1.60 for predicting no change"}}, "known_limit": "Against 12 measured cases on GaN and SiC, ten of this method's conduction edges were within about 0.8 eV, as often high as low. MgO's was about 3 eV too low, and that of an oxide of Al and Ti 1.5 eV too high. So a change in the barrier for electrons between insulators was no better than predicting none.", "caveats": ["By our own rule, a cell is partly crystallised if its cations' strongest Bragg peak is over half a perfect crystal's. Glassy ones have 0.15 to 0.4 of it, and some lie between.", "The hybrid's gaps of these glasses can miss those of real films by about 2 eV either way. Silica's is 9.9 eV against a measured 8.9 (Afanas'ev and Stesmans, 2000), and MgO's barriers on GaN are 2.3 eV for holes and 0.1 for electrons, against a measured 1.2 and 2.8 (Supardan and colleagues, 2019)."], "quench_ps": 14.4, "partly_crystallised": false, "density_g_cm3": 6.499, "optical_permittivity_zz": 4.432, "gap_ev": {"r2scan": 3.332, "hse06": 4.177, "dielectric_dependent_pbe0": 4.757, "dielectric_dependent_pbe0_with_vibrations": 4.385}, "cations": {"Ta": {"anions_around": 5.583, "median_bond_angstrom": 1.961}, "Ti": {"anions_around": 5.0, "median_bond_angstrom": 1.899}}, "largest_force_left_ev_angstrom": 0.026, "structure_from_learned_potential": {"lattice_angstrom": [[11.389, 0.0, 0.0], [0.0, 11.389, 0.0], [0.0, 0.0, 11.389]], "sites_fractional": [["Ta", 0.8871, 0.6466, 0.1549], ["O", 0.7256, 0.1606, 0.8122], ["N", 0.0106, 0.3426, 0.7093], ["O", 0.322, 0.0535, 0.2352], ["Ta", 0.5638, 0.3038, 0.3596], ["Ta", 0.521, 0.7579, 0.5514], ["Ti", 0.4011, 0.024, 0.3693], ["Ta", 0.1128, 0.4291, 0.8064], ["O", 0.6974, 0.2091, 0.3015], ["O", 0.9253, 0.8183, 0.21], ["O", 0.153, 0.809, 0.3354], ["Ta", 0.7365, 0.078, 0.6676], ["O", 0.5973, 0.0524, 0.6097], ["O", 0.3549, 0.7492, 0.245], ["O", 0.2586, 0.747, 0.8199], ["Ti", 0.4892, 0.2347, 0.0268], ["Ta", 0.9956, 0.3476, 0.1063], ["N", 0.4063, 0.5858, 0.8665], ["Ta", 0.5172, 0.7803, 0.2318], ["O", 0.8157, 0.191, 0.5742], ["O", 0.5962, 0.4379, 0.7864], ["O", 0.7341, 0.9507, 0.9187], ["O", 0.2704, 0.369, 0.8279], ["O", 0.9557, 0.86, 0.4679], ["O", 0.185, 0.7527, 0.0748], ["Ta", 0.8322, 0.1459, 0.238], ["O", 0.9406, 0.7212, 0.6813], ["O", 0.0421, 0.6309, 0.218], ["Ti", 0.7111, 0.8046, 0.9794], ["Ta", 0.2963, 0.4886, 0.5275], ["Ta", 0.1844, 0.1742, 0.5519], ["O", 0.8967, 0.4818, 0.1159], ["O", 0.1909, 0.5105, 0.6436], ["O", 0.5242, 0.5988, 0.1674], ["Ta", 0.7796, 0.1035, 0.963], ["Ta", 0.0054, 0.9061, 0.3137], ["O", 0.955, 0.2631, 0.2711], ["Ta", 0.3069, 0.1704, 0.8355], ["O", 0.8395, 0.7109, 0.0107], ["N", 0.598, 0.593, 0.5548], ["Ta", 0.908, 0.3301, 0.584], ["O", 0.438, 0.4318, 0.3438], ["O", 0.0528, 0.395, 0.9582], ["O", 0.2982, 0.2005, 0.6687], ["O", 0.8211, 0.6527, 0.4805], ["O", 0.1515, 0.9911, 0.0047], ["Ta", 0.8456, 0.7962, 0.5705], ["O", 0.7935, 0.0344, 0.1237], ["O", 0.1713, 0.7719, 0.5885], ["N", 0.0727, 0.8661, 0.8328], ["O", 0.0765, 0.5893, 0.8246], ["O", 0.8892, 0.0343, 0.3413], ["Ti", 0.6963, 0.5929, 0.404], ["O", 0.097, 0.4182, 0.2275], ["O", 0.5812, 0.7153, 0.3665], ["Ta", 0.204, 0.0907, 0.1253], ["Ta", 0.4331, 0.4345, 0.8322], ["O", 0.6304, 0.1718, 0.0214], ["O", 0.2705, 0.0125, 0.8193], ["O", 0.9682, 0.4398, 0.4631], ["O", 0.1316, 0.2327, 0.1151], ["N", 0.2214, 0.3367, 0.4633], ["O", 0.5124, 0.9344, 0.2859], ["O", 0.7641, 0.6349, 0.2534], ["O", 0.6769, 0.4374, 0.3663], ["O", 0.505, 0.302, 0.1854], ["Ta", 0.0734, 0.3523, 0.3758], ["O", 0.4747, 0.16, 0.3867], ["Ta", 0.6092, 0.4439, 0.6218], ["Ta", 0.4351, 0.4688, 0.1752], ["O", 0.221, 0.5945, 0.392], ["Ta", 0.0787, 0.0376, 0.8239], ["N", 0.4722, 0.7998, 0.6989], ["Ta", 0.1027, 0.7333, 0.739], ["O", 0.0906, 0.0245, 0.2318], ["O", 0.6245, 0.8139, 0.1105], ["O", 0.0882, 0.0807, 0.6635], ["Ti", 0.2631, 0.756, 0.4621], ["O", 0.8308, 0.9407, 0.6656], ["O", 0.4504, 0.4035, 0.0096], ["Ti", 0.2235, 0.846, 0.9481], ["O", 0.9343, 0.0829, 0.8899], ["O", 0.6106, 0.7305, 0.8886], ["O", 0.3928, 0.8613, 0.4664], ["O", 0.2527, 0.0647, 0.4598], ["O", 0.8707, 0.2319, 0.0729], ["O", 0.4629, 0.2428, 0.8584], ["O", 0.6774, 0.8186, 0.5527], ["Ta", 0.2019, 0.6684, 0.2195], ["O", 0.4175, 0.4408, 0.6414], ["O", 0.0272, 0.2196, 0.4828], ["Ta", 0.4455, 0.7472, 0.8515], ["O", 0.3833, 0.8524, 0.9721], ["O", 0.2845, 0.5321, 0.1593], ["O", 0.1474, 0.1912, 0.8735], ["O", 0.345, 0.1491, 0.0196], ["O", 0.7775, 0.4238, 0.6213], ["O", 0.3756, 0.6471, 0.5249], ["O", 0.5717, 0.3115, 0.5262]]}, "structure_after_r2scan": {"lattice_angstrom": [[11.299, -0.143, -0.119], [-0.143, 11.441, 0.312], [-0.119, 0.312, 11.321]], "sites_fractional": [["Ta", 0.887, 0.6659, 0.1564], ["O", 0.7643, 0.1956, 0.8265], ["N", 0.024, 0.3306, 0.7157], ["O", 0.29, 0.0968, 0.2392], ["Ta", 0.5665, 0.2973, 0.3606], ["Ta", 0.5147, 0.7518, 0.5373], ["Ti", 0.3777, 0.029, 0.3573], ["Ta", 0.1289, 0.4273, 0.7974], ["O", 0.7122, 0.2252, 0.3124], ["O", 0.9129, 0.8302, 0.2177], ["O", 0.1505, 0.8581, 0.3485], ["Ta", 0.7436, 0.0642, 0.7158], ["O", 0.5974, 0.0552, 0.6697], ["O", 0.31, 0.7105, 0.2655], ["O", 0.2628, 0.752, 0.8288], ["Ti", 0.5062, 0.2291, 0.0319], ["Ta", 0.0005, 0.3703, 0.099], ["N", 0.4197, 0.5736, 0.8521], ["Ta", 0.4785, 0.7805, 0.194], ["O", 0.8244, 0.1713, 0.6026], ["O", 0.6111, 0.4339, 0.7649], ["O", 0.7338, 0.9798, 0.8993], ["O", 0.2824, 0.3563, 0.8297], ["O", 0.9452, 0.8723, 0.4666], ["O", 0.1543, 0.6988, 0.0669], ["Ta", 0.8444, 0.1635, 0.2453], ["O", 0.9405, 0.72, 0.6724], ["O", 0.0302, 0.648, 0.2536], ["Ti", 0.704, 0.8352, 0.984], ["Ta", 0.2997, 0.4804, 0.5266], ["Ta", 0.1839, 0.1701, 0.5584], ["O", 0.9153, 0.5125, 0.0961], ["O", 0.2, 0.504, 0.6452], ["O", 0.5137, 0.6073, 0.1473], ["Ta", 0.8041, 0.1218, 0.9719], ["Ta", 0.0017, 0.9254, 0.309], ["O", 0.9632, 0.2905, 0.2713], ["Ta", 0.3199, 0.1663, 0.842], ["O", 0.8332, 0.7445, 0.0137], ["N", 0.5897, 0.5941, 0.5416], ["Ta", 0.9137, 0.3135, 0.5916], ["O", 0.4446, 0.4225, 0.3271], ["O", 0.0637, 0.3987, 0.9504], ["O", 0.3003, 0.1983, 0.6747], ["O", 0.8056, 0.6687, 0.4649], ["O", 0.172, 0.9618, 0.0185], ["Ta", 0.8362, 0.8023, 0.5653], ["O", 0.8038, 0.0484, 0.1372], ["O", 0.1764, 0.7703, 0.5871], ["N", 0.0726, 0.8523, 0.843], ["O", 0.0862, 0.5861, 0.8137], ["O", 0.9033, 0.0581, 0.3564], ["Ti", 0.68, 0.608, 0.3889], ["O", 0.1019, 0.4449, 0.218], ["O", 0.5572, 0.7249, 0.3384], ["Ta", 0.1927, 0.1108, 0.1042], ["Ta", 0.4535, 0.4234, 0.8199], ["O", 0.6422, 0.1642, 0.0262], ["O", 0.2824, 0.0092, 0.8246], ["O", 0.9717, 0.4391, 0.4722], ["O", 0.1348, 0.2568, 0.1194], ["N", 0.2293, 0.3278, 0.4734], ["O", 0.4373, 0.9234, 0.2477], ["O", 0.7548, 0.625, 0.2353], ["O", 0.67, 0.4432, 0.3937], ["O", 0.5205, 0.2976, 0.183], ["Ta", 0.0833, 0.3759, 0.3815], ["O", 0.4847, 0.1428, 0.3763], ["Ta", 0.6182, 0.4363, 0.5964], ["Ta", 0.4447, 0.4625, 0.1561], ["O", 0.1896, 0.5327, 0.3877], ["Ta", 0.0938, 0.0188, 0.8414], ["N", 0.4672, 0.7746, 0.6884], ["Ta", 0.0991, 0.7338, 0.7342], ["O", 0.0616, 0.043, 0.196], ["O", 0.6144, 0.8403, 0.1154], ["O", 0.09, 0.0772, 0.6823], ["Ti", 0.257, 0.7742, 0.4484], ["O", 0.8212, 0.9253, 0.6746], ["O", 0.4806, 0.398, 0.9986], ["Ti", 0.2186, 0.815, 0.9733], ["O", 0.9542, 0.069, 0.9162], ["O", 0.6026, 0.7591, 0.8971], ["O", 0.3857, 0.8702, 0.4622], ["O", 0.2498, 0.0649, 0.467], ["O", 0.876, 0.2519, 0.0721], ["O", 0.4775, 0.2372, 0.8566], ["O", 0.6648, 0.8272, 0.5348], ["Ta", 0.1858, 0.6087, 0.2141], ["O", 0.4258, 0.4323, 0.6356], ["O", 0.0299, 0.2273, 0.487], ["Ta", 0.4373, 0.7344, 0.8478], ["O", 0.382, 0.7965, 0.0198], ["O", 0.2906, 0.5033, 0.1305], ["O", 0.1659, 0.1672, 0.9155], ["O", 0.3609, 0.1446, 0.0258], ["O", 0.7841, 0.411, 0.6135], ["O", 0.3579, 0.6444, 0.4939], ["O", 0.5593, 0.2944, 0.5274]]}, "run_times": ["r²SCAN and HSE06 on the channel's crystal in our DFT code (8 atoms): 8 s on 16 vCPUs (Intel Xeon).", "melt, quench and vibrations of the glass with PET-MAD, 6 runs (99 atoms): 1,449 to 2,530 s each on 4 vCPUs (AMD EPYC, Intel Xeon).", "r²SCAN relaxation of the glass in our DFT code, 6 runs (99 atoms): 272 to 1,160 s each on 16 vCPUs (AMD EPYC, Intel Xeon).", "levels of the glass in our DFT code, once with HSE06 and twice with dielectric-dependent PBE0, 6 runs (99 atoms): 320 to 517 s each on 16 vCPUs (AMD EPYC, Intel Xeon).", "melt and quench of the insulator on the channel with PET-MAD, 10 runs (278 atoms): 776 to 1,939 s each on 16 vCPUs (AMD EPYC, Intel Xeon).", "r²SCAN relaxation of the stack in our DFT code, 10 runs (374 atoms): 213 to 686 s each on 16 vCPUs (AMD EPYC, Intel Xeon)."]}